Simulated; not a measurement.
{"formula": "V3O4F2", "space_group": "P2_1", "property": "magnetic ground state among collinear orders", "method": {"name": "r²SCAN+U (U = 1 eV on V)", "program": "dft", "known_error": "On oxides and halides with a U in our tests, it told rightly whether a magnet has a net moment or is an antiferromagnet in 158 of 184, missed measured ordered moments by 0.3 μB on average, and gave an order to 10 of 11 that really have none. Its competing phases and elements may have used any of our builds. Put on one zero, their energies agreed within 0.13 meV per atom in nine of ten, but about one magnetic run in fifty ended in another state."}, "notes": ["The moments are spins alone, and a site's is that within a sphere whose radius is about 0.4 of its atom's shortest bond.", "A label such as V1 counts that element's sites, in the structure's order.", "In our tests on oxides, the gap in r²SCAN with a U missed measured ones by 0.5 eV on average, and was about as often too wide as too narrow."], "caution": "Some of these results are doubtful; see the notes after them.", "structure": {"cell": {"a": 5.512, "b": 4.57, "c": 7.583, "beta": 92.97}, "sites": [["V", "2a", 0.0823, 0, 0.3473], ["V", "2a", 0.2675, 0.539, 0.0054], ["V", "2a", 0.3929, 0.0452, 0.6891], ["O", "2a", 0.1207, 0.8288, 0.5741], ["O", "2a", 0.2113, 0.3213, 0.7734], ["O", "2a", 0.2908, 0.7121, 0.2354], ["O", "2a", 0.444, 0.8323, 0.8943], ["F", "2a", 0.0569, 0.2142, 0.1], ["F", "2a", 0.3914, 0.2278, 0.4417]], "relaxed_in": "r²SCAN+U (U = 1 eV on V)", "starting_structure": "a calculated one from the Materials Project"}, "values": {"magnetic_order": "ferromagnetic", "kind_of_order_is_decided_in_this_method": true, "net_moment_μB_per_formula_unit": 5.0, "magnetisation_T": 0.61, "site_moments_μB": {"V1": 1.47, "V2": 1.46, "V3": 0.97, "O1": -0.06, "O2": -0.09, "O3": -0.06, "O4": -0.06}, "list_of_orders": [{"order": "parallel spins", "energy_meV_per_magnetic_atom": 0}, {"order": "spins opposed in none of the V2–V3 pairs at 2.90 Å, all of the V1–V3 pairs at 3.04 Å, none of the V2–V3 pairs at 3.43 Å, none of the V1–V2 pairs at 3.53 Å and none of the V1–V3 pairs at 3.58 Å", "energy_meV_per_magnetic_atom": 13.4}, {"order": "spins opposed in none of the V2–V3 pairs at 2.90 Å, none of the V1–V3 pairs at 3.04 Å, none of the V2–V3 pairs at 3.43 Å, all of the V1–V2 pairs at 3.53 Å and all of the V1–V3 pairs at 3.58 Å", "energy_meV_per_magnetic_atom": 15.2}, {"order": "spins opposed in all of the V2–V3 pairs at 2.90 Å, none of the V1–V3 pairs at 3.04 Å, none of the V2–V3 pairs at 3.43 Å, none of the V1–V2 pairs at 3.53 Å and all of the V1–V3 pairs at 3.58 Å", "energy_meV_per_magnetic_atom": 19.4}]}, "ground_state": {"method": "r²SCAN+U", "program": "dft", "energy_above_hull_meV_per_atom": 9}, "notes_on_the_results": {"notes": ["By their coarse meshes of k-points, the list's energies can be several meV off.", "Another structure of this formula, one from the Materials Project in space group Pmn2_1, lies 8 meV per atom below the crystal.", "This is the lowest state found from 33 collinear starts. The list's distances and energies, per V, are from rougher runs with fewer k-points, on the structure relaxed from parallel spins. With the two compared states relaxed and with the full k-points, the best other state of short period (spins opposed in all of the V2–V3 pairs at 2.90 Å, none of V1–V3 at 3.04 Å, all of V2–V3 at 3.43 Å, all of V1–V2 at 3.53 Å and none of V1–V3 at 3.58 Å) lies 22 meV per V higher. An order that turns over less often, as with two layers up and two down, or unevenly, as with one spin in four, lies closer to parallel spins, at +10.9 meV per V with the full k-points, but isn't counted as the best other state. At least one more order whose period is longer than the shortest in its direction lies closer too, and isn't counted either. The list leaves out further states, from +25 up.", "The electrons with a U may settle in several states, and this is the lowest that a search found in this cell."]}}